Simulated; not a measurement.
{"formula": "BeSe", "space_group": "P6_3mc", "property": "dielectric response", "method": {"name": "r²SCAN perturbation theory, at 0 K", "program": "dft", "known_error": "In our tests against measurements, in r²SCAN, electronic permittivities of main-group and closed-shell compounds were typically 4% too high (65 crystals), and static ones under 20 were 4% off (85, mostly measured at room temperature)."}, "notes": ["The indices and the reflectance, at normal incidence, hold well below the gap and above the vibrations, and the polarisability is by Clausius and Mossotti's relation. A single permittivity is a mean over directions, and the single index and the reflectance follow from the mean electronic permittivity. The principal indices are listed lowest first, and the birefringence is their spread.", "Tensors have x along a and y in the plane of a and b, and a Born tensor is that of the atom at its site's listed position, with a row for each direction of the field.", "The listed frequencies are harmonic, at Γ and transverse, with each degenerate set given once. Stability away from Γ wasn't calculated.", "The static permittivity is for a cell that keeps its shape, so it leaves out any part from a piezoelectric strain.", "The remaining notes are on the crystal's structure and ground state.", "The gap in r²SCAN is typically 20 to 30% too narrow, by our tests."], "caution": "Some of these results are doubtful; see the notes after them.", "structure": {"cell": {"a": 3.64, "c": 6.004}, "sites": [["Be", "2b", "1/3", "2/3", 0], ["Se", "2b", "1/3", "2/3", 0.3738]], "relaxed_in": "r²SCAN", "starting_structure": "a calculated one from the Alexandria database"}, "values": {"static_permittivity": 7.4, "electronic_permittivity": 5.56, "ionic_permittivity": 1.84, "refractive_index": 2.36, "principal_refractive_indices": [2.35, 2.35, 2.376], "birefringence": 0.027, "reflectance_below_the_gap": 0.164, "electronic_polarisability_Å3_per_formula_unit": 4.96, "static_permittivity_tensor": [[7.26, 0, 0], [0, 7.26, 0], [0, 0, 7.67]], "electronic_permittivity_tensor": [[5.52, 0, 0], [0, 5.52, 0], [0, 0, 5.65]], "born_charges_e": [{"site": "Be", "mean": 1.6, "tensor": [[1.56, 0, 0], [0, 1.56, 0], [0, 0, 1.66]]}, {"site": "Se", "mean": -1.6, "tensor": [[-1.56, 0, 0], [0, -1.56, 0], [0, 0, -1.66]]}], "infrared_active_frequencies_cm-1": [492, 498], "permittivity_that_each_adds": [0.67, 1.16], "other_optical_frequencies_cm-1": [102, 225, 472, 561], "highest_polar_longitudinal_frequency_cm-1": 573}, "measured": ["Measured on BeSe (F-43m): electronic permittivity 6.1.", "Measured on BeSe (F-43m): highest zone-centre phonon 501 cm⁻¹ (film, Raman scattering)."], "ground_state": {"method": "r²SCAN", "program": "dft", "energy_above_hull_meV_per_atom": 7, "magnetic_order": "none"}, "notes_on_the_results": {"notes": ["The k-mesh may be coarse for the vibrations. It wasn't refined further, since a small error in their forces would change the static permittivity by under 4%.", "Of the 1.84 that the ions add to the mean permittivity, 1.16 comes from the vibration at 498 cm⁻¹ (kinetic energy 90% Be and 10% Se) and 0.67 from that at 492 cm⁻¹ (90% Be and 10% Se). The polar vibrations' mean frequency, weighted by what each adds and taken over inverse squares, is 495 cm⁻¹.", "The lowest optical vibration's kinetic energy is 92% Se, and the highest one's 100% Be.", "The remaining notes are on the crystal's structure and ground state.", "The crystal lies 7 meV per atom above another structure of this formula, one from the Materials Project in space group F-43m."]}, "run_times": {"this_property": ["r²SCAN DFPT Γ-point phonons, permittivity and Born charges with their ground state (4 atoms, 196 k-points, further k-points of its own for the field's response): 19 s on 4 vCPUs (AMD EPYC)."]}}